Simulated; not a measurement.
{"material": "amorphous SiO₂/largely crystalline HfO₂ with an oxide layer of 50% Ba and 50% Ca", "family": "dipole layers between amorphous silica and largely crystalline hafnia", "design": {"dopant": "Ca", "codopant": "Ba", "share": 50}, "added_cations_1e14_per_cm2": {"Ba": 3.63, "Ca": 3.63}, "method": "Learned potentials made this structure. NEP89 quenched the two films, and PET-MAD relaxed them, and then, with every mass set to 25 u, melted the middle of the stack at 5000 K, held it at 3200 K for 4.5 ps, cooled it to 1400 K in 9 ps and then to 100 K, and relaxed it. r²SCAN at 500 eV (PAW, Γ point, dipole correction) then relaxed it for up to 12 steps, towards 0.12 eV/Å. Atoms tagged 0 stayed where the potentials put them, and those tagged 2 moved as one body. The undoped stacks' and crystalline oxides' values were calculated beforehand in the DFT code, with the same PAW files. A threshold shift is the vacuum step of a blank, which is the same stack with a layer of HfO₂, less this stack's.", "check_against_measurements": "This method missed its check: for six elements, differences between mean shifts were 0.32 V off, where 0.25 was allowed and predicting no change gives 0.44. That supports a large change's direction, and not its size. The other quantities are unchecked. No measured shift was compared for Ba. No measured shift was compared for Ca.", "limits": "There is no silicon channel, gate metal or fixed charge, and the layer was put at the interface by hand. The potentials have no explicit long-range electrostatics. PET-MAD's energies favour large dipoles more than r²SCAN's do, so it probably exaggerates differences between layers. The slab's free faces can set its gap. The melt's height is fixed by an assumed volume for each oxide, which the added thickness mostly repeats.", "note": "This is one small glass. Its step scatters from glass to glass by 0.6 to 1.2 V, depending on the layer, so only the mean of many is a prediction. A state's shares are as the DFT code divides it among the atoms, and another division would give other shares.", "zero_of_the_shifts": "The blank only adds HfO₂ to HfO₂, which should shift nothing, yet its vacuum step lies 0.26 ± 0.05 V from that of the stack with no layer, for an unknown cause. So the zero of these shifts is unsure by about that much, and those from the blank were mostly more negative than the measured ones.", "threshold_shift_of_all_cells_V": {"mean": -1.093, "standard_error": 0.077, "cells": 128, "mean_from_the_stack_with_no_layer": -0.828}, "r2SCAN": {"vacuum_step_hafnia_less_silica_eV": 0.082, "slab_gap_eV": 3.801, "highest_filled_state_shares": {"O": 0.94, "Si": 0.0, "Hf": 0.05, "Ca": 0.0, "Ba": 0.01}, "lowest_empty_state_shares": {"O": 0.69, "Si": 0.25, "Hf": 0.0, "Ca": 0.03, "Ba": 0.03}, "threshold_shift_V": -1.762, "largest_force_left_eV_per_angstrom": 0.077, "dopants": {"Ba": {"effective_coordination_number": 5.22, "oxygen_bond_angstrom": 2.651, "share_of_its_oxygens_on_Si": 0.62, "share_of_its_oxygens_on_Hf": 0.48}, "Ca": {"effective_coordination_number": 4.61, "oxygen_bond_angstrom": 2.311, "share_of_its_oxygens_on_Si": 0.71, "share_of_its_oxygens_on_Hf": 0.36}}, "Si_O_Si_bridges": 40, "oxygens_on_one_Si": 16, "O_O_bonds": 0}, "structure_from_the_learned_potentials": {"cell_angstrom": [10.5, 10.5, 29.0], "elements": "O O Si O O Si O Si Si O O O Si O O O O O O O O O O Si O O O O O Si Si O Si Si O O O O Si O O O O Si Si O Si Si Si O O Si Si O Si O O O Si O O O Si O Si O O Si O O O Si O O Hf O O O Hf O Hf O O O O O O Hf O O Hf O O O O O Hf O Hf O Hf O Hf O Hf Hf O Hf Hf Hf O Hf O O Hf O O Hf O Hf O Hf O O O O O O O O Hf Hf O Hf O O O O Hf O Hf O O O Ca Ba O O Ca O Ba O Ba O Ba Ca Ca O O O", "tags": "1011100100000111101111000110011001011110001000101000001011010010000110101212212112111221121111211222112222122221212121221122122111121112222112121111111111111111", "positions_angstrom": [[6.368, 8.064, 14.063], [4.267, 9.809, 8.814], [3.558, 10.422, 12.229], [1.144, 1.455, 15.244], [0.641, 3.784, 11.758], [1.011, 0.326, 6.767], [6.202, 9.382, 6.894], [8.175, 0.559, 11.993], [4.406, 6.244, 7.236], [1.91, 1.123, 5.665], [3.037, 5.492, 7.626], [6.726, 3.792, 5.206], [10.164, 8.204, 6.654], [0.858, 6.131, 10.185], [9.411, 1.173, 12.731], [2.358, 10.208, 13.257], [8.498, 4.17, 11.15], [7.624, 4.59, 7.624], [2.356, 8.289, 9.761], [6.867, 8.046, 11.491], [4.653, 9.1, 12.268], [2.821, 0.178, 10.729], [8.337, 10.475, 7.884], [10.288, 6.881, 9.196], [7.386, 8.302, 8.933], [2.016, 3.966, 9.417], [8.518, 9.929, 10.832], [5.408, 3.419, 7.488], [9.9, 5.67, 8.19], [6.222, 8.924, 12.74], [6.816, 7.33, 15.465], [10.489, 1.35, 7.472], [3.357, 1.663, 6.192], [10.332, 1.792, 16.114], [8.288, 2.269, 6.552], [9.381, 0.499, 16.355], [9.526, 3.031, 15.465], [6.271, 3.362, 14.176], [8.045, 8.437, 10.415], [9.252, 4.658, 5.702], [2.946, 2.609, 7.473], [0.332, 9.541, 6.041], [2.725, 5.262, 11.757], [2.288, 4.052, 7.801], [7.985, 3.82, 6.234], [8.599, 2.178, 9.188], [7.852, 2.98, 10.395], [4.647, 9.438, 7.273], [2.7, 9.769, 9.355], [0.233, 6.815, 6.019], [1.908, 10.267, 7.991], [6.268, 4.406, 8.477], [8.918, 1.454, 7.791], [4.84, 5.424, 5.87], [2.922, 4.832, 13.373], [10.433, 8.205, 8.268], [4.51, 1.128, 12.555], [6.362, 3.673, 9.894], [7.622, 9.087, 7.548], [9.214, 7.335, 10.367], [4.16, 0.255, 6.42], [5.475, 5.844, 8.444], [1.436, 4.72, 10.765], [4.175, 7.852, 7.026], [10.364, 5.351, 6.658], [8.543, 8.26, 6.495], [1.026, 4.237, 6.8], [5.501, 4.624, 14.841], [6.684, 5.718, 15.134], [4.233, 2.712, 5.276], [7.245, 1.776, 11.339], [5.255, 3.833, 5.891], [5.495, 5.866, 18.228], [6.587, 0.748, 23.734], [6.854, 2.47, 19.656], [6.59, 4.247, 23.744], [1.336, 0.746, 23.734], [0.162, 0.857, 20.119], [2.632, 9.488, 23.365], [0.474, 8.007, 15.859], [4.428, 7.628, 17.968], [9.357, 2.495, 21.974], [5.406, 0.806, 20.12], [5.428, 2.516, 18.134], [5.043, 9.575, 18.343], [9.029, 7.747, 23.786], [6.635, 5.994, 21.782], [4.215, 4.239, 18.414], [5.848, 7.869, 16.577], [6.632, 9.497, 21.776], [1.529, 5.996, 19.582], [5.764, 7.75, 20.075], [3.162, 8.021, 16.405], [2.751, 4.287, 19.861], [6.636, 2.504, 21.78], [7.89, 4.186, 19.75], [6.862, 5.905, 19.704], [1.384, 5.992, 21.782], [2.634, 2.491, 23.368], [6.588, 7.748, 23.735], [6.604, 9.628, 19.668], [4.562, 4.252, 16.095], [7.884, 9.494, 23.36], [4.104, 9.49, 21.974], [10.47, 0.745, 22.26], [7.884, 2.493, 23.364], [8.367, 7.542, 15.824], [7.884, 5.994, 23.367], [2.633, 5.989, 23.369], [10.469, 7.744, 22.261], [3.777, 7.741, 23.792], [9.294, 0.605, 18.537], [3.782, 4.24, 23.794], [0.238, 2.147, 17.759], [5.218, 7.742, 22.264], [0.313, 7.672, 20.198], [4.106, 5.992, 21.981], [1.796, 6.642, 16.22], [1.336, 7.741, 23.737], [10.473, 4.245, 22.265], [2.858, 2.683, 17.948], [1.476, 9.365, 19.72], [9.029, 0.742, 23.785], [9.356, 9.496, 21.969], [0.284, 4.257, 19.937], [3.777, 0.736, 23.787], [1.386, 2.501, 21.781], [5.404, 4.189, 20.144], [8.311, 6.742, 18.638], [2.58, 0.599, 19.459], [4.144, 0.922, 18.253], [5.223, 4.244, 22.268], [2.915, 5.829, 17.844], [1.476, 2.571, 19.525], [2.794, 7.892, 19.372], [4.109, 2.494, 21.981], [1.382, 9.492, 21.778], [9.032, 4.242, 23.788], [5.218, 0.742, 22.262], [3.89, 0.605, 16.338], [9.48, 7.968, 17.457], [1.34, 4.244, 23.742], [7.987, 2.082, 17.983], [9.357, 5.994, 21.978], [1.098, 1.697, 12.833], [9.155, 4.41, 17.637], [7.929, 0.702, 20.075], [1.96, 5.583, 14.451], [2.046, 9.821, 15.459], [2.888, 3.24, 13.469], [9.187, 4.587, 13.422], [0.427, 6.342, 17.806], [4.207, 7.086, 10.613], [4.526, 5.255, 13.596], [6.954, 1.215, 15.659], [5.218, 3.006, 12.208], [3.091, 2.524, 15.616], [8.097, 9.403, 18.258], [7.081, 10.285, 12.977], [0.244, 9.499, 18.163]]}, "structure_after_r2SCAN": {"cell_angstrom": [10.5, 10.5, 29.0], "elements": "O O Si O O Si O Si Si O O O Si O O O O O O O O O O Si O O O O O Si Si O Si Si O O O O Si O O O O Si Si O Si Si Si O O Si Si O Si O O O Si O O O Si O Si O O Si O O O Si O O Hf O O O Hf O Hf O O O O O O Hf O O Hf O O O O O Hf O Hf O Hf O Hf O Hf Hf O Hf Hf Hf O Hf O O Hf O O Hf O Hf O Hf O O O O O O O O Hf Hf O Hf O O O O Hf O Hf O O O Ca Ba O O Ca O Ba O Ba O Ba Ca Ca O O O", "tags": "1011100100000111101111000110011001011110001000101000001011010010000110101212212112111221121111211222112222122221212121221122122111121112222112121111111111111111", "positions_angstrom": [[6.242, 7.843, 13.872], [4.267, 9.809, 8.814], [3.54, 10.444, 12.247], [1.144, 1.469, 14.985], [0.569, 3.907, 11.654], [1.011, 0.326, 6.767], [6.202, 9.382, 6.894], [8.135, 0.447, 11.928], [4.406, 6.244, 7.236], [1.91, 1.123, 5.665], [3.037, 5.492, 7.626], [6.726, 3.792, 5.206], [10.164, 8.204, 6.654], [0.961, 6.204, 10.083], [9.376, 1.084, 12.605], [2.214, 10.155, 13.059], [8.362, 4.003, 11.355], [7.624, 4.59, 7.624], [2.27, 8.533, 9.963], [6.808, 7.944, 11.396], [4.621, 9.106, 12.133], [3.006, 0.44, 10.694], [8.337, 10.475, 7.884], [10.288, 6.881, 9.196], [7.386, 8.302, 8.933], [1.972, 3.921, 9.375], [8.531, 9.823, 10.789], [5.408, 3.419, 7.488], [9.9, 5.67, 8.19], [6.155, 8.82, 12.638], [6.744, 7.221, 15.31], [10.489, 1.35, 7.472], [3.357, 1.663, 6.192], [10.296, 1.935, 15.734], [8.288, 2.269, 6.552], [9.251, 0.704, 15.908], [9.771, 3.289, 15.025], [5.843, 3.166, 14.335], [8.03, 8.353, 10.402], [9.252, 4.658, 5.702], [2.946, 2.609, 7.473], [0.332, 9.541, 6.041], [2.77, 5.252, 11.554], [2.288, 4.052, 7.801], [7.985, 3.82, 6.234], [8.599, 2.178, 9.188], [7.797, 2.887, 10.437], [4.647, 9.438, 7.273], [2.72, 9.926, 9.409], [0.233, 6.815, 6.019], [1.908, 10.267, 7.991], [6.268, 4.406, 8.477], [8.918, 1.454, 7.791], [4.84, 5.424, 5.87], [2.903, 4.81, 13.156], [10.433, 8.205, 8.268], [4.51, 1.002, 12.917], [6.365, 3.643, 9.872], [7.622, 9.087, 7.548], [9.192, 7.231, 10.369], [4.16, 0.255, 6.42], [5.475, 5.844, 8.444], [1.442, 4.756, 10.671], [4.175, 7.852, 7.026], [10.364, 5.351, 6.658], [8.543, 8.26, 6.495], [1.026, 4.237, 6.8], [5.278, 4.606, 14.772], [6.53, 5.592, 15.121], [4.233, 2.712, 5.276], [7.142, 1.602, 11.242], [5.255, 3.833, 5.891], [5.335, 5.893, 17.866], [6.428, 0.795, 23.352], [6.696, 2.517, 19.267], [6.431, 4.294, 23.362], [1.176, 0.793, 23.353], [-0.013, 0.888, 19.719], [2.472, 9.535, 22.984], [0.411, 7.932, 15.538], [4.32, 7.692, 17.673], [9.198, 2.542, 21.593], [5.283, 0.85, 19.756], [5.247, 2.563, 17.743], [4.986, 9.652, 17.995], [8.869, 7.794, 23.405], [6.476, 6.041, 21.4], [4.012, 4.281, 18.102], [5.873, 7.971, 16.376], [6.472, 9.544, 21.395], [1.31, 5.988, 19.248], [5.619, 7.793, 19.688], [3.12, 7.948, 16.029], [2.563, 4.285, 19.549], [6.477, 2.551, 21.398], [7.727, 4.221, 19.347], [6.707, 5.938, 19.339], [1.224, 6.039, 21.4], [2.474, 2.538, 22.986], [6.428, 7.796, 23.354], [6.521, 9.664, 19.293], [4.116, 4.466, 15.876], [7.724, 9.541, 22.979], [3.944, 9.537, 21.593], [10.31, 0.792, 21.879], [7.725, 2.54, 22.983], [8.334, 7.362, 15.522], [7.725, 6.041, 22.986], [2.473, 6.036, 22.988], [10.31, 7.791, 21.88], [3.618, 7.788, 23.411], [9.16, 0.684, 18.101], [3.622, 4.287, 23.412], [0.079, 2.249, 17.403], [5.058, 7.789, 21.883], [0.138, 7.741, 19.767], [3.947, 6.039, 21.6], [1.744, 6.582, 15.931], [1.176, 7.788, 23.356], [10.313, 4.292, 21.883], [2.7, 2.692, 17.612], [1.303, 9.451, 19.341], [8.869, 0.789, 23.404], [9.196, 9.543, 21.587], [0.095, 4.318, 19.576], [3.617, 0.783, 23.406], [1.227, 2.548, 21.399], [5.246, 4.225, 19.777], [8.161, 6.798, 18.312], [2.428, 0.681, 19.205], [3.985, 0.962, 18.006], [5.064, 4.291, 21.887], [2.751, 5.932, 17.666], [1.307, 2.605, 19.163], [2.685, 8.105, 18.972], [3.949, 2.541, 21.599], [1.223, 9.54, 21.397], [8.872, 4.29, 23.406], [5.058, 0.789, 21.881], [3.726, 0.486, 16.125], [9.426, 7.956, 17.165], [1.18, 4.291, 23.361], [7.794, 2.118, 17.574], [9.197, 6.042, 21.596], [0.97, 1.75, 12.68], [8.904, 4.459, 17.182], [7.802, 0.756, 19.662], [1.855, 5.57, 14.124], [1.844, 9.785, 15.284], [2.874, 3.216, 13.162], [9.416, 5.093, 13.276], [0.273, 6.293, 17.446], [4.112, 7.143, 10.526], [4.497, 5.235, 13.406], [6.617, 0.848, 15.488], [5.151, 2.863, 12.227], [3.172, 2.397, 15.263], [8.019, 9.453, 17.836], [7.077, 10.127, 12.912], [0.166, 9.586, 17.686]]}, "run_times": ["melt and quench of 2 cells with the learned potential PET-MAD, 64 runs (160 atoms): 1,966 to 6,242 s each on 4 vCPUs (AMD EPYC, Intel Xeon).", "r²SCAN relaxation, 128 runs (160 atoms): 118 to 1,112 s each on 16 vCPUs (AMD EPYC, Intel Xeon).", "HSE06 single point, 4 runs (160 atoms): 519 to 1,405 s each on 16 vCPUs (AMD EPYC, Intel Xeon)."]}